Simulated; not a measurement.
{"formula": "CaMg14VO16", "space_group": "Pmmm", "property": "altermagnetism and spin splitting", "method": {"name": "r²SCAN+U (U = 1 eV on V)", "program": "dft", "known_error": "Its classing of a given order agreed with a second analysis for all 137 antiferromagnets in our tests, so it is as sure as the calculated order and structure."}, "notes": ["The remaining notes are on the crystal's structure and ground state.", "In our tests on oxides, the gap in r²SCAN with a U missed measured ones by 0.5 eV on average, and was about as often too wide as too narrow.", "r²SCAN+U can choose the wrong magnetic order, or give one to a crystal that really has none."], "caution": "The crystal's structure or ground state is in some doubt; see the notes after the results.", "values": {"is_altermagnet": false, "largest_spin_moment_within_a_sphere_μB": 2.15}, "structure": {"cell": {"a": 4.274, "b": 8.497, "c": 8.538}, "sites": [["Ca", "1a", 0, 0, 0], ["Mg", "1e", 0, 0.5, 0], ["Mg", "1g", 0, 0.5, 0.5], ["Mg", "2o", 0.5, 0.2557, 0], ["Mg", "2p", 0.5, 0.2513, 0.5], ["Mg", "2s", 0.5, 0, 0.2545], ["Mg", "2t", 0.5, 0.5, 0.2508], ["Mg", "4u", 0, 0.2535, 0.2527], ["V", "1c", 0, 0, 0.5], ["O", "1b", 0.5, 0, 0], ["O", "1d", 0.5, 0, 0.5], ["O", "1f", 0.5, 0.5, 0], ["O", "1h", 0.5, 0.5, 0.5], ["O", "2m", 0, 0.2643, 0], ["O", "2n", 0, 0.256, 0.5], ["O", "2q", 0, 0, 0.2579], ["O", "2r", 0, 0.5, 0.2524], ["O", "4v", 0.5, 0.2498, 0.2505]], "relaxed_in": "r²SCAN+U (U = 1 eV on V)", "starting_structure": "a calculated one from the Materials Project"}, "ground_state": {"method": "r²SCAN+U", "program": "dft", "energy_above_hull_meV_per_atom": 46, "magnetic_order": "antiferromagnetic"}, "notes_on_the_results": {"notes": ["In the calculated order, spins are opposed in all of the V–V pairs at 4.27 Å. The real crystal's pattern can be another.", "It isn't an altermagnet, since a translation takes one spin's atoms to the other's, which makes the two spins' bands the same at every k-point. None of the orders that were searched is one.", "The remaining notes are on the crystal's structure and ground state.", "The lowest calculated mixture of competing phases rests on the fitted energy of V, with which that metal's compounds are usually off by 0.1 eV for each of its atoms, and seldom by over 0.3. Alloys and other metal-rich compounds of V are left out in r²SCAN+U, and one of them might lower the mixture."]}}